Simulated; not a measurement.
{"material": "monolayer SnSe₂ on HfN(100)", "family": "contacts to monolayer semiconductors", "design": {"channel": "SnSe2", "contact": "HfN", "face": null}, "system": "monolayer SnSe₂ on HfN(100)", "channel": "SnSe₂", "contact": "HfN", "contact_structure": "rock salt", "contact_face": "(100)", "method": "One unstrained sheet on a slab of the contact, relaxed in r²SCAN+rVV10 by our DFT code, with 0.1 eV of Gaussian smearing, from a structure that the learned potential PET-MAD had chosen and relaxed. The free sheet's HSE06 band edges, with spin–orbit shifts from r²SCAN in VASP, are placed by the electrostatic potential at the sheet's innermost atoms. The values are the cells' weighted mean.", "check_against_measurements": {"summary": "Against published spectra of 18 monolayers on clean conductors (such as those of Bruix et al.), hole barriers were 0.20 eV off (root mean square, and 0.64 at worst), and the change from one channel to another 0.13 eV off, while three monolayer transistors' electron barriers (Xing et al. and Liu et al.) were 0.16 to 0.63 eV under the calculated ones. The change from one contact to another is much less sure: in those spectra it was 0.23 eV off, no better than predicting no change (0.20), and in devices, mostly of thicker flakes that were calculated as one sheet, it was 0.34 eV off against 0.42, a gain that rests on one laboratory's series, with only 5 of 14 large calculated changes measured at half their size or more. One more measured contact gave no result, as its relaxation didn't settle. A later comparison, with one spectrum each of MoSSe, WSSe, PtTe₂, phosphorene, arsenene and PbI₂ (such as that of Sakano et al.), was worse: their hole barriers were 0.38 eV off (0.73 for phosphorene), and a change of channel 0.41 eV, against 0.73 for predicting none. Beyond those, only the dichalcogenides of Mo and W, PtSe₂, InSe and GaSe were compared. The other properties, the metallic compounds and most of the other contacts weren't.", "properties": {"electron barrier": {"bar": "missed, with an error of 0.23 eV in a change of contact in spectra, against 0.20 for predicting no change, though it met the bar in devices and, over all the spectra, for a change of channel", "least_change_taken_as_resolved": "0.45 eV"}, "hole barrier": {"bar": "missed, with an error of 0.23 eV in a change of contact in spectra, against 0.20 for predicting no change, though it met the bar in devices and, over all the spectra, for a change of channel", "least_change_taken_as_resolved": "0.45 eV"}}, "failed": {"a barrier's change between two contacts, against spectra": "an error in a change of 0.23 eV, against a bar of 0.40 and 0.20 for predicting no change, though it beat that against devices"}}, "limits": "This is an ideal, clean and static contact to an undoped sheet, unlike a metal that is evaporated straight onto one. The free sheet's edges are moved rigidly, which leaves out the contact's screening of the gap and the mixing of their states. Barriers read from transistors can be far lower. Only pure Fe, Co and Ni have spin, and no charge density wave is looked for, though a contact's free top layer can relax into one. The sheet can shift one thin slab's work function by up to about 0.3 eV.", "caution": "Some of these results are doubtful; see the notes after them.", "definitions": "The electron barrier is the sheet's conduction edge less the Fermi level, and the hole barrier the Fermi level less its valence edge. The spacing is between the two facing planes of atoms. The work of separation parts the two without letting either relax.", "free_sheet": {"structure": "1T", "lattice_A": [3.816, 3.816], "ionisation_energy_eV": 6.482, "electron_affinity_eV": 5.047}, "values": {"electron_barrier_eV": 0.056, "hole_barrier_eV": 1.379, "work_function_of_slab_underside_eV": 2.28, "vacuum_level_change_on_adding_sheet_eV": 2.77, "rigid_work_of_separation_J_per_m2": 2.939, "spacing_between_outer_planes_A": 2.573}, "cells": [{"contact_thickness": "4 planes", "contact_strains": [0.0352, -0.0038], "area_A2": 63.06, "weight": 0.5, "values": {"electron_barrier_eV": 0.085, "hole_barrier_eV": 1.35, "work_function_of_slab_underside_eV": 2.274, "vacuum_level_change_on_adding_sheet_eV": 2.8, "rigid_work_of_separation_J_per_m2": 3.059, "spacing_between_outer_planes_A": 2.569}, "largest_force_eV_per_A": 0.018, "structure_from_learned_potential": {"cell_A": [[0.0, 6.61, 0.0], [-9.54, -3.305, 0.0], [0.0, 0.0, 26.824]], "symbols": ["Sn", "Se", "Se", "Sn", "Se", "Se", "Sn", "Se", "Se", "Sn", "Se", "Se", "Sn", "Se", "Se", "Hf", "Hf", "Hf", "Hf", "Hf", "Hf", "N", "N", "N", "N", "N", "N", "Hf", "Hf", "Hf", "Hf", "Hf", "Hf", "N", "N", "N", "N", "N", "N", "Hf", "Hf", "Hf", "Hf", "Hf", "Hf", "N", "N", "N", "N", "N", "N", "Hf", "Hf", "Hf", "Hf", "Hf", "Hf", "N", "N", "N", "N", "N", "N"], "positions_A": [[-12.735, 5.362, 18.318], [-12.741, 7.71, 19.716], [-10.862, 6.584, 16.33], [-8.979, 5.386, 18.242], [-8.955, 7.66, 19.74], [-6.944, 6.514, 16.458], [-10.814, 8.711, 18.16], [-10.815, 10.827, 19.824], [-8.984, 9.799, 16.462], [-5.128, 5.404, 18.156], [-5.139, 7.527, 19.811], [-3.195, 6.464, 16.493], [-6.966, 8.689, 18.236], [-6.976, 10.944, 19.736], [-5.093, 9.885, 16.342], [0.006, -0.001, 13.869], [-3.181, -0.0, 13.863], [-6.367, 0.002, 13.869], [-0.004, 3.31, 13.9], [-3.182, 3.318, 14.035], [-6.359, 3.313, 13.895], [-7.958, -1.653, 13.749], [-1.596, 1.622, 13.738], [-4.762, 1.624, 13.739], [-7.94, 1.651, 13.746], [-1.59, 4.99, 13.726], [-4.769, 4.987, 13.729], [-7.95, 1.652, 11.55], [-1.59, 4.957, 11.55], [-4.77, 4.957, 11.55], [-7.95, -1.652, 11.55], [-1.59, 1.652, 11.55], [-4.77, 1.652, 11.55], [-6.36, 3.305, 11.67], [-9.54, -3.305, 11.67], [-3.18, 0.0, 11.67], [-6.36, 0.0, 11.67], [-9.54, 0.0, 11.67], [-3.18, 3.305, 11.67], [-6.36, 0.0, 9.34], [0.0, 3.305, 9.34], [-3.18, 3.305, 9.34], [-6.36, 3.305, 9.34], [0.0, 0.0, 9.34], [-3.18, 0.0, 9.34], [-4.77, 1.652, 9.276], [-7.95, 1.652, 9.276], [-1.59, 4.957, 9.276], [-4.77, -1.652, 9.276], [-7.95, -1.652, 9.276], [-1.59, 1.652, 9.276], [-4.77, 4.957, 7.173], [-7.95, -1.652, 7.173], [-1.59, 1.652, 7.173], [-4.77, 1.652, 7.173], [-7.95, 1.652, 7.173], [-1.59, 4.957, 7.173], [-3.18, 0.0, 7.0], [-6.36, 0.0, 7.0], [0.0, 3.305, 7.0], [-3.18, 3.305, 7.0], [-6.36, 3.305, 7.0], [0.0, 6.61, 7.0]]}, "structure_after_dft": {"cell_A": [[0.0, 6.61, 0.0], [-9.54, -3.305, 0.0], [0.0, 0.0, 26.824]], "symbols": ["Sn", "Se", "Se", "Sn", "Se", "Se", "Sn", "Se", "Se", "Sn", "Se", "Se", "Sn", "Se", "Se", "Hf", "Hf", "Hf", "Hf", "Hf", "Hf", "N", "N", "N", "N", "N", "N", "Hf", "Hf", "Hf", "Hf", "Hf", "Hf", "N", "N", "N", "N", "N", "N", "Hf", "Hf", "Hf", "Hf", "Hf", "Hf", "N", "N", "N", "N", "N", "N", "Hf", "Hf", "Hf", "Hf", "Hf", "Hf", "N", "N", "N", "N", "N", "N"], "positions_A": [[-12.734, 5.372, 18.341], [-12.732, 7.693, 19.715], [-10.886, 6.545, 16.298], [-8.95, 5.398, 18.288], [-8.951, 7.671, 19.79], [-6.993, 6.526, 16.415], [-10.795, 8.689, 18.131], [-10.828, 10.83, 19.811], [-8.938, 9.826, 16.419], [-5.134, 5.385, 18.131], [-5.104, 7.529, 19.809], [-3.192, 6.505, 16.474], [-6.977, 8.704, 18.282], [-6.972, 10.97, 19.79], [-5.046, 9.849, 16.302], [0.004, 0.012, 13.89], [-3.18, 0.012, 13.868], [-6.365, 0.014, 13.891], [0.003, 3.318, 13.917], [-3.182, 3.323, 14.07], [-6.364, 3.321, 13.912], [-7.954, -1.665, 13.702], [-1.596, 1.625, 13.701], [-4.763, 1.625, 13.702], [-7.948, 1.642, 13.702], [-1.595, 4.986, 13.696], [-4.766, 4.985, 13.696], [-7.95, 1.652, 11.535], [-1.59, 4.957, 11.535], [-4.77, 4.957, 11.535], [-7.95, -1.652, 11.535], [-1.59, 1.652, 11.535], [-4.77, 1.652, 11.535], [-6.36, 3.305, 11.667], [-9.54, -3.305, 11.667], [-3.18, 0.0, 11.667], [-6.36, 0.0, 11.667], [-9.54, 0.0, 11.667], [-3.18, 3.305, 11.667], [-6.36, 0.0, 9.347], [0.0, 3.305, 9.347], [-3.18, 3.305, 9.347], [-6.36, 3.305, 9.347], [0.0, 0.0, 9.347], [-3.18, 0.0, 9.347], [-4.77, 1.652, 9.277], [-7.95, 1.652, 9.277], [-1.59, 4.957, 9.277], [-4.77, -1.652, 9.277], [-7.95, -1.652, 9.277], [-1.59, 1.652, 9.277], [-4.77, 4.957, 7.187], [-7.95, -1.652, 7.187], [-1.59, 1.652, 7.187], [-4.77, 1.652, 7.187], [-7.95, 1.652, 7.187], [-1.59, 4.957, 7.187], [-3.18, 0.0, 7.018], [-6.36, 0.0, 7.018], [0.0, 3.305, 7.018], [-3.18, 3.305, 7.018], [-6.36, 3.305, 7.018], [0.0, 6.61, 7.018]]}}, {"contact_thickness": "5 planes", "contact_strains": [0.0352, -0.0038], "area_A2": 63.06, "weight": 0.5, "values": {"electron_barrier_eV": 0.027, "hole_barrier_eV": 1.408, "work_function_of_slab_underside_eV": 2.286, "vacuum_level_change_on_adding_sheet_eV": 2.74, "rigid_work_of_separation_J_per_m2": 2.818, "spacing_between_outer_planes_A": 2.576}, "largest_force_eV_per_A": 0.034, "structure_from_learned_potential": {"cell_A": [[0.0, 6.61, 0.0], [-9.54, -3.305, 0.0], [0.0, 0.0, 29.091]], "symbols": ["Sn", "Se", "Se", "Sn", "Se", "Se", "Sn", "Se", "Se", "Sn", "Se", "Se", "Sn", "Se", "Se", "Hf", "Hf", "Hf", "Hf", "Hf", "Hf", "N", "N", "N", "N", "N", "N", "Hf", "Hf", "Hf", "Hf", "Hf", "Hf", "N", "N", "N", "N", "N", "N", "Hf", "Hf", "Hf", "Hf", "Hf", "Hf", "N", "N", "N", "N", "N", "N", "Hf", "Hf", "Hf", "Hf", "Hf", "Hf", "N", "N", "N", "N", "N", "N", "Hf", "Hf", "Hf", "Hf", "Hf", "Hf", "N", "N", "N", "N", "N", "N"], "positions_A": [[-9.54, 5.354, 20.593], [-9.539, 7.699, 21.971], [-7.686, 6.581, 18.587], [-5.766, 5.382, 20.516], [-5.776, 7.657, 22.023], [-3.736, 6.498, 18.709], [-7.609, 8.711, 20.42], [-7.622, 10.821, 22.087], [-5.792, 9.793, 18.706], [-1.93, 5.404, 20.423], [-1.919, 7.514, 22.091], [0.002, 6.473, 18.753], [-3.774, 8.686, 20.528], [-3.765, 10.962, 22.022], [-1.857, 9.884, 18.59], [-0.0, 0.005, 16.131], [-3.192, -0.001, 16.141], [-6.365, 0.004, 16.171], [0.0, 3.327, 16.372], [-3.176, 3.311, 16.172], [-6.349, 3.304, 16.141], [-7.959, -1.68, 15.998], [-1.579, 1.625, 15.998], [-4.758, 1.648, 16.005], [-7.953, 1.685, 15.988], [-1.585, 4.988, 15.988], [-4.78, 4.956, 16.008], [-7.95, 1.652, 13.824], [-1.59, 4.957, 13.824], [-4.77, 4.957, 13.824], [-7.95, -1.652, 13.824], [-1.59, 1.652, 13.824], [-4.77, 1.652, 13.824], [-6.36, 3.305, 13.904], [-9.54, -3.305, 13.904], [-3.18, 0.0, 13.904], [-6.36, 0.0, 13.904], [-9.54, 0.0, 13.904], [-3.18, 3.305, 13.904], [-6.36, 0.0, 11.567], [0.0, 3.305, 11.567], [-3.18, 3.305, 11.567], [-6.36, 3.305, 11.567], [0.0, 0.0, 11.567], [-3.18, 0.0, 11.567], [-4.77, 1.652, 11.581], [-7.95, 1.652, 11.581], [-1.59, 4.957, 11.581], [-4.77, -1.652, 11.581], [-7.95, -1.652, 11.581], [-1.59, 1.652, 11.581], [-4.77, 4.957, 9.341], [-7.95, -1.652, 9.341], [-1.59, 1.652, 9.341], [-4.77, 1.652, 9.341], [-7.95, 1.652, 9.341], [-1.59, 4.957, 9.341], [-3.18, 0.0, 9.304], [-6.36, 0.0, 9.304], [0.0, 3.305, 9.304], [-3.18, 3.305, 9.304], [-6.36, 3.305, 9.304], [0.0, 6.61, 9.304], [-3.18, 3.305, 7.184], [-6.36, 3.305, 7.184], [0.0, 0.0, 7.184], [-3.18, 0.0, 7.184], [-6.36, 0.0, 7.184], [0.0, 3.305, 7.184], [-1.59, 4.957, 7.0], [-4.77, 4.957, 7.0], [-7.95, -1.652, 7.0], [-1.59, 1.652, 7.0], [-4.77, 1.652, 7.0], [-7.95, 1.652, 7.0]]}, "structure_after_dft": {"cell_A": [[0.0, 6.61, 0.0], [-9.54, -3.305, 0.0], [0.0, 0.0, 29.091]], "symbols": ["Sn", "Se", "Se", "Sn", "Se", "Se", "Sn", "Se", "Se", "Sn", "Se", "Se", "Sn", "Se", "Se", "Hf", "Hf", "Hf", "Hf", "Hf", "Hf", "N", "N", "N", "N", "N", "N", "Hf", "Hf", "Hf", "Hf", "Hf", "Hf", "N", "N", "N", "N", "N", "N", "Hf", "Hf", "Hf", "Hf", "Hf", "Hf", "N", "N", "N", "N", "N", "N", "Hf", "Hf", "Hf", "Hf", "Hf", "Hf", "N", "N", "N", "N", "N", "N", "Hf", "Hf", "Hf", "Hf", "Hf", "Hf", "N", "N", "N", "N", "N", "N"], "positions_A": [[-9.537, 5.367, 20.606], [-9.538, 7.698, 22.006], [-7.659, 6.548, 18.565], [-5.768, 5.36, 20.496], [-5.732, 7.615, 21.998], [-3.784, 6.5, 18.704], [-7.612, 8.68, 20.401], [-7.608, 10.824, 22.074], [-5.746, 9.798, 18.702], [-1.919, 5.374, 20.399], [-1.926, 7.518, 22.072], [0.005, 6.507, 18.734], [-3.765, 8.666, 20.499], [-3.8, 10.92, 21.998], [-1.872, 9.853, 18.564], [0.0, 0.01, 16.131], [-3.204, 0.01, 16.137], [-6.362, 0.011, 16.148], [0.001, 3.313, 16.322], [-3.177, 3.313, 16.147], [-6.336, 3.316, 16.138], [-7.965, -1.688, 15.983], [-1.577, 1.618, 15.982], [-4.768, 1.643, 16.001], [-7.966, 1.665, 15.971], [-1.575, 4.971, 15.971], [-4.772, 4.95, 16.0], [-7.95, 1.652, 13.824], [-1.59, 4.957, 13.824], [-4.77, 4.957, 13.824], [-7.95, -1.652, 13.824], [-1.59, 1.652, 13.824], [-4.77, 1.652, 13.824], [-6.36, 3.305, 13.873], [-9.54, -3.305, 13.873], [-3.18, 0.0, 13.873], [-6.36, 0.0, 13.873], [-9.54, 0.0, 13.873], [-3.18, 3.305, 13.873], [-6.36, 0.0, 11.549], [0.0, 3.305, 11.549], [-3.18, 3.305, 11.549], [-6.36, 3.305, 11.549], [0.0, 0.0, 11.549], [-3.18, 0.0, 11.549], [-4.77, 1.652, 11.604], [-7.95, 1.652, 11.604], [-1.59, 4.957, 11.604], [-4.77, -1.652, 11.604], [-7.95, -1.652, 11.604], [-1.59, 1.652, 11.604], [-4.77, 4.957, 9.367], [-7.95, -1.652, 9.367], [-1.59, 1.652, 9.367], [-4.77, 1.652, 9.367], [-7.95, 1.652, 9.367], [-1.59, 4.957, 9.367], [-3.18, 0.0, 9.307], [-6.36, 0.0, 9.307], [0.0, 3.305, 9.307], [-3.18, 3.305, 9.307], [-6.36, 3.305, 9.307], [0.0, 6.61, 9.307], [-3.18, 3.305, 7.206], [-6.36, 3.305, 7.206], [0.0, 0.0, 7.206], [-3.18, 0.0, 7.206], [-6.36, 0.0, 7.206], [0.0, 3.305, 7.206], [-1.59, 4.957, 7.038], [-4.77, 4.957, 7.038], [-7.95, -1.652, 7.038], [-1.59, 1.652, 7.038], [-4.77, 1.652, 7.038], [-7.95, 1.652, 7.038]]}}], "notes_on_the_results": {"notes": ["in the slab's own method the sheet's conduction edge lies at −0.13 eV from the Fermi level, so with 0.1 eV of smearing electrons enter that band and hold the Fermi level there; the electron barrier uses HSE06's edge with its spin–orbit shift, which lies at +0.19 eV from that one", "a bond in the sheet has changed by over 10%, so the barriers only say where the free sheet's edges would lie"]}, "run_times": ["starting structure from the learned potential PET-MAD, 2 runs (63 to 75 atoms): 50 to 93 s each on 16 vCPUs (AMD EPYC).", "r²SCAN+rVV10 relaxation in our DFT code, 2 runs (63 to 75 atoms): 368 to 402 s each on 16 vCPUs (AMD EPYC).", "r²SCAN+rVV10 single point in our DFT code (63 atoms): 228 s on 16 vCPUs (AMD EPYC).", "r²SCAN+rVV10 single points on the whole and its two parts in our DFT code, 2 runs (63 to 75 atoms): 145 to 328 s each on 16 vCPUs (AMD EPYC).", "r²SCAN+rVV10 single point in our DFT code (75 atoms): 191 s on 60 vCPUs (AMD EPYC)."]}